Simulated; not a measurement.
{"formula": "NiRuP6", "space_group": "C2/m", "property": "relaxed structure and formation energy", "method": {"name": "r²SCAN", "program": "dft", "known_error": "On compounds other than oxides and halides in our tests, it missed measured formation enthalpies by 0.06 eV per atom and volumes by 1.6% on average. Its competing phases and elements may have used any of our builds. Put on one zero, their energies agreed within 0.13 meV per atom in nine of ten, but about one magnetic run in fifty ended in another state."}, "notes": ["A learned potential took the relaxation's first steps, and DFT finished it. No distortion of lower symmetry was looked for, except any that an order of spins or orbitals brings, so the crystal may be unstable against one.", "The hull is built from a list of measured and predicted phases of these elements, in the same method. Most of those were relaxed by a learned potential and then loosely by DFT, which in a few left the potential's cell as it was.", "In our tests the cohesive energies of 22 transition metals missed by 0.4 eV per atom on average, and a compound carries its elements' errors in proportion.", "The states at the Fermi level are averaged over about 0.1 eV.", "A label such as P1 counts that element's sites, in the structure's order.", "The formation energy is relative to ferromagnetic fcc Ni, hcp Ru and black P (measured enthalpies usually start from red P or else from white P, which lies higher).", "Our list of phases has no other structure of this formula, so none was compared."], "values": {"formation_energy_eV_per_atom": -0.464, "energy_above_hull_meV_per_atom": 31, "cohesive_energy_eV_per_atom": 4.37, "band_gap_eV": 0.0, "states_at_fermi_level_per_eV_per_atom": 0.07, "unenhanced_sommerfeld_coefficient_mJ_per_K2_per_mol_of_atoms": 0.16, "density_g_per_cm3": 4.63, "volume_Å3_per_atom": 15.49, "magnetic_order": "none", "dimensions_of_bonding": 3, "is_polar": false, "nearest_neighbours_Å": {"P–P": 2.24, "Ni–P": 2.28, "Ru–P": 2.31}, "neighbours": {"Ni": "6 P (2 at 2.28, 2 at 2.29 and 2 at 2.30 Å) [NiP₆ octahedron, angles 82 to 98°]", "Ru": "6 P (2 at 2.31 and 4 at 2.32 Å) [RuP₆ octahedron, angles 83 to 97°]", "P1": "2 P at 2.24 and 2.32 Å and 2 Ru at 2.32 Å", "P2": "2 P at 2.24 and 2.32 Å and 2 Ni at 2.30 Å", "P3": "2 P at 2.25 and 2.33 Å, 1 Ni at 2.28 Å and 1 Ru at 2.32 Å", "P4": "2 P at 2.25 and 2.33 Å, 1 Ni at 2.29 Å and 1 Ru at 2.31 Å"}, "shortest_distances_of_other_pairs_Å": {"Ni–Ru": 3.95, "Ni–Ni": 3.97, "Ru–Ru": 3.97}, "lowest_mixture_of_other_formulas": [{"formula": "RuP4", "space_group": "P-1", "share_of_atoms": 0.625, "formation_energy_eV_per_atom": -0.53, "structure_is_from": "the Materials Project"}, {"formula": "NiP2", "space_group": "Pnnm", "share_of_atoms": 0.375, "formation_energy_eV_per_atom": -0.436, "structure_is_by_analogy": true}], "energy_above_that_mixture_meV_per_atom": 31}, "structure": {"cell": {"a": 11.104, "b": 7.934, "c": 7.903, "beta": 134.6}, "sites": [["Ni", "4e", 0.25, 0.25, 0], ["Ru", "4f", 0.25, 0.25, 0.5], ["P", "4i", 0.146, 0, 0.2856], ["P", "4i", 0.1471, 0, 0.0033], ["P", "8j", 0.0017, 0.3581, 0.8545], ["P", "8j", 0.1419, 0.1469, 0.6452]], "relaxed_in": "r²SCAN", "before_relaxation": {"source": "a calculated one from the Alexandria database", "space_group": "C2/m", "cell": {"a": 11.159, "b": 7.971, "c": 7.938, "beta": 134.62}, "sites": [["Ni", "4e", 0.25, 0.25, 0], ["Ru", "4f", 0.25, 0.25, 0.5], ["P", "4i", 0.1455, 0, 0.2852], ["P", "4i", 0.1464, 0, 0.0021], ["P", "8j", 0.0018, 0.3577, 0.8551], ["P", "8j", 0.1423, 0.1463, 0.6457]]}}, "notes_on_the_results": {"notes": ["Through its 6 P, Ni shares corners with 2 Ni (Ni–P–Ni 119°) and 4 Ru. Through its 6 P, Ru shares corners with 4 Ni and 2 Ru (Ru–P–Ru 117°).", "The NiP₂ in the mixture lies 20 meV per atom below a measured form, which is in space group C2/c (COD 1526196).", "The relaxed crystal is itself among the listed phases, one from Alexandria.", "No moments survive from a start with parallel spins.", "It has no gap, as the valence and conduction bands overlap, by at least 0.28 eV."]}, "run_times": {"relaxation_and_ground_state": ["The learned potential PET-OMat, first guess at the structure, which DFT may not use (16 atoms): 11 s on 4 vCPUs (AMD EPYC).", "r²SCAN single point, 2 runs (16 atoms): 11 s (5×5×5 k-mesh, light settings) and 13 s (32 k-points, spin-polarised) on 4 vCPUs (AMD EPYC).", "r²SCAN single point, 2 runs (16 atoms): 9 s (5×5×5 k-mesh, spin-polarised, light settings) and 13 s (392 k-points) on 16 vCPUs (AMD EPYC).", "r²SCAN relaxation (16 atoms, 180 k-points, 6 steps): 16 s on 16 vCPUs (AMD EPYC).", "r²SCAN single point with band energies, 3 runs (16 atoms, 192 k-points): from 9 s (bands at 25 k-points) to 24 s (bands at 234 k-points) on 16 vCPUs (AMD EPYC), summing to 44 s.", "Together these used 24 vCPU-minutes."]}}